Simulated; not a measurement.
{"formula": "C20H36BrCuN4", "space_group": "I-4m2", "property": "orbital make-up of the electronic states", "method": {"name": "r²SCAN+rVV10, with Löwdin's projections of the states", "program": "our DFT code", "known_error": "In our tests on 61 crystals, our DFT code and VASP agreed within 0.05 eV on a centre and 1 point on a share nine times in ten, but another choice of orbitals often changes a share by 10 to 60% of itself, and typically moves a centre by 0.1 eV, or by 0.3 for an early metal's d and 0.7 for a metal's p."}, "notes": ["Our DFT code projects the states on free atoms' orbitals, made orthogonal by Löwdin's method, and our own script averages over energy, so counts and shares are approximate.", "A shell's centre is the mean energy of the middle 80% of its filled states, over all its element's atoms, and its marks are the means around their 10% and 90% points. Its count includes its share of the bonds, so a formally empty shell has one too.", "Energies are from the valence-band top, and states are counted down to −12 eV. A shell may have gaps between its marks, so its centre is a mean and needn't be a level. Weight in a distant band can pull a mark far out, and the centre too.", "The shares of the highest filled and the lowest empty state are means over any states that are degenerate with them. Those within 0.3 eV can differ, since a flatter band nearby can outweigh that state.", "The rest of the states lies in shells that aren't named, such as most elements' outer s, or in no orbital, as between the atoms. Most metals' empty p shells aren't projected on, so their neighbours' counts and shares take in part of that weight.", "These states are calculated without spin–orbit coupling, which would split Br 4p.", "The remaining notes are on the crystal's structure and ground state.", "r²SCAN+rVV10 puts Cu's and Ag's filled d levels too high, so such a compound's gap is typically 0.6 to 1.1 eV too narrow, and can close."], "caution": "Some of these results are doubtful; see the notes after them.", "structure": {"cell": {"a": 15.107, "c": 5.504}, "sites": [["N", "8i", 0.1694, 0, 0.3079], ["H", "8i", 0.3902, 0, 0.336], ["H", "16j", 0.0585, 0.3224, 0.8727], ["H", "16j", 0.0847, 0.2041, 0.2771], ["H", "16j", 0.081, 0.3214, 0.3126], ["H", "16j", 0.1425, 0.2556, 0.5208], ["Cu", "2a", 0, 0, 0], ["C", "8i", 0.1042, 0, 0.1963], ["C", "8i", 0.2532, 0, 0.4337], ["C", "8i", 0.3265, 0, 0.2427], ["C", "16j", 0.083, 0.2582, 0.4085], ["Br", "2c", 0, 0.5, 0.25]], "relaxed_in": "r²SCAN+rVV10", "starting_structure": "a measured one from the Crystallography Open Database"}, "values": {"filled_shells": {"N 2p": {"electrons_per_atom": 3.3, "centre_eV": -5.77, "lower_mark_eV": -11.6, "upper_mark_eV": -2.7}, "H 1s": {"electrons_per_atom": 0.6, "centre_eV": -5.08, "lower_mark_eV": -8.1, "upper_mark_eV": -3.7}, "Cu 3d": {"electrons_per_atom": 9.5, "centre_eV": -2.33, "lower_mark_eV": -5.6, "upper_mark_eV": -1.1}, "C 2p": {"electrons_per_atom": 2.9, "centre_eV": -5.09, "lower_mark_eV": -7.6, "upper_mark_eV": -3.2}, "Br 4p": {"electrons_per_atom": 5.8, "centre_eV": -0.09, "lower_mark_eV": -0.1, "upper_mark_eV": 0.0}}, "shares_within_0.3_eV_of_the_valence_band_top_percent": {"Br 4p": 94, "C 2p": 4, "H 1s": 1, "the rest": 2}, "shares_within_0.3_eV_of_the_conduction_band_bottom_percent": {"C 2p": 54, "N 2p": 25, "Cu 3d": 4, "H 1s": 3, "the rest": 14}, "shares_of_the_highest_filled_state_percent": {"Br 4p": 92, "C 2p": 4, "H 1s": 1, "Cu 3d": 1, "the rest": 2}, "shares_of_the_lowest_empty_state_percent": {"C 2p": 52, "N 2p": 23, "H 1s": 5, "Cu 3d": 4, "the rest": 15}}, "ground_state": {"method": "r²SCAN+rVV10", "program": "our DFT code", "energy_above_hull_meV_per_atom": 157, "magnetic_order": "none"}, "notes_on_the_results": {"notes": ["What a shell has below the lowest energy that is counted, as in the 2s bands of N, O and F, is left out, so its count can be short. That limit may run through a band here, so the marks and centres of N 2p may depend on it."]}, "run_times": {"this_property": ["Our DFT code, r²SCAN+rVV10 single point with density of states (62 atoms, 5×5×5 k-mesh, 11×11×11 k-mesh for the density of states): 6.4 min on 16 vCPUs (Intel Xeon)."]}}